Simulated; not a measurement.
{"step": "C2H4* → CH2CH* + H*", "face": "Mo₃Si(110)", "about": "Part of a network of reactions for the thermal atomic layer deposition of Mo3Si on itself. The slab was cut from the crystal at rev-vdW-DF2's lattice (a = 4.891 Å), and is 6.7 Å thick, with its lowest 44% of atoms held and Si outermost. In rev-vdW-DF2 it had the lowest surface energy of 15 endings of 5 low-index faces that aren't polar, each in its smallest cell, at chemical potentials midway between those of the film's equilibria with its two neighbouring solids. In rev-vdW-DF2's tests of this slab with Cl, CO and an adatom, a finer k-mesh than the energies' moved an energy of adsorption by up to 0.008 eV (0.5%), a wider cell (where the site was the same) by 0.005 eV (0.3%), and more held layers by 0.05 eV (3.1%), where the percentages are of those energies' mean size.", "method": "Plane-wave PAW DFT in our DFT code. rev-vdW-DF2 made the structures and vibrations, from starts that learned potentials proposed, and r²SCAN+rVV10, optB88-vdW and RPBE are single points on those structures. optB88-vdW is close kin to rev-vdW-DF2, so their agreement shows little, and RPBE has no dispersion, so it binds large fragments too weakly. A star marks what is adsorbed. Each fragment is alone in its cell on a clean face, where a film that grows is crowded and rough. Energies are electronic, with no zero-point energy unless they say so. The slab is Mo48Si24, with its lowest 32 atoms held, in a cell of 1.35 nm² by 22.5 Å, with a dipole correction. Its k-mesh is 2×2 shifted for structures and 3×3 shifted for energies, which are extrapolated from a Gaussian smearing of 0.2 eV. Each energy had a search for lower electronic states. rev-vdW-DF2's also tested for a magnet, and the other methods have spin only where it found one. Wavenumbers are with the slab held still, so by the reduced mass the stretch of a bond to one of its atoms is too low, by up to about half where that atom is much the lighter. Reactants and products are each at their lowest found, and apart, from runs that aren't among those timed here. Free molecules and solids were relaxed in rev-vdW-DF2 too, in cells and meshes of their own, and each method has one cutoff for them and the slab. Atoms count as bonded within 1.22 times the sum of their covalent radii plus 0.1 Å, and hollows of different stacking aren't told apart.", "search": "The learned potential PET-MAD began 18 scans and 40 guesses with the bonds half made, and refined the lowest, which it also tried at 24 other places. Another learned potential climbed from 32 copies of the lowest tops. DFT tried 3 of the lowest paths, and a lower one may exist. Moves between sites and conformers are taken to be faster than the step. One calculator jumped between all these structures, which is the likely cause of any warning on its trajectory's energy.", "known_errors": ["Against 15 barriers of small molecules on Ru, Rh, Ir and NiAl, derived from measurements (three are those of functionals that match molecular beams, one of them RPBE), the mean absolute error was 0.41 eV (46% of the mean size) in rev-vdW-DF2, 0.50 (55%) in r²SCAN+rVV10, 0.35 (39%) in optB88-vdW and 0.16 (18%) in RPBE. On average rev-vdW-DF2 put the 7 from the gas 0.56 eV (77%) too low, the 5 splittings on the surface 0.29 eV (31%) too low and the 3 recombinations 0.28 eV (22%) too high. In rev-vdW-DF2, 29 differences between them of over 0.2 eV (0.87 on average) were 58% off, and 86% had the right sign. So rev-vdW-DF2 missed our pass mark (0.2 eV and 25%, with differences under 50% off and 85% right in sign). RPBE met it. Trends between faces are barely tested. No measured case had a halogen, a precursor or a large ligand, or was on Mo or a silicide.", "A random 162 steps were searched again on PET-MAD alone, about three times as hard and from another seed. In rev-vdW-DF2 its top was over 0.1 eV lower (about 14% of a typical barrier) in 24, and that much higher in 11. Only 10 of the lower ones were converged saddles that lead to the products, and those were at most 0.5 eV lower.", "As a test of the program alone, VASP made r²SCAN+rVV10 single points on the same structures for 1099 steps of smaller fragments without spin. Its barriers differed from our DFT code's by a mean 0.004 eV (0.6% of their mean size), and by at most 0.03."], "outcome": "The top is a saddle that was converged on DFT's forces, with a negative curvature along its mode. DFT relaxations from its two sides gave the structures before and after it. Those could stop at 0.05 eV/Å, so either may be a shelf and no true minimum.", "top_above_the_reactants_eV": {"rev-vdW-DF2": 0.66, "r²SCAN+rVV10": 0.71, "optB88-vdW": 0.73, "RPBE": 0.78, "range": "0.12 eV, 17% of their mean size (0.07 eV without RPBE)"}, "top_above_the_free_molecule_eV": {"rev-vdW-DF2": -0.15, "r²SCAN+rVV10": -0.17, "optB88-vdW": -0.03, "RPBE": 0.63, "range": "0.80 eV, 327% of their mean size (0.14 eV without RPBE)", "signs": "differ, but only by RPBE's"}, "reaction_energy_eV": {"rev-vdW-DF2": 0.15, "r²SCAN+rVV10": 0.14, "optB88-vdW": 0.2, "RPBE": 0.29, "range": "0.15 eV, 77% of their mean size (0.06 eV without RPBE)", "signs": "agree"}, "rates": {"about": "By transition-state theory, at kT/h over the highest in free energy of the top and the two sides, with no tunnelling, diffusion or count of equivalent paths. Where two fragments meet, a constant is per site, and is to be multiplied by both coverages. The adsorbate's atoms vibrate harmonically on a rigid slab, with imaginary modes and those under 50 cm⁻¹ raised to that, which understates the entropy of what is loosely bound.", "°C": [200, 300, 400], "forward": {"rev-vdW-DF2_zero_point_change_to_the_top_eV": -0.13, "rev-vdW-DF2_prefactor_over_the_top_at_300_°C_per_s": "2.1e+12", "log10_rate_constant_per_s": {"rev-vdW-DF2": [6.7, 7.7, 8.4], "r²SCAN+rVV10": [6.1, 7.2, 8.0], "optB88-vdW": [5.9, 7.0, 7.8], "RPBE": [5.4, 6.7, 7.5], "range": [1.3, 1.0, 0.9], "range_without_RPBE": [0.8, 0.7, 0.6]}}, "backward": {"rev-vdW-DF2_zero_point_change_to_the_top_eV": -0.04, "rev-vdW-DF2_prefactor_over_the_top_at_300_°C_per_s": "5.8e+12", "log10_rate_constant_per_s": {"rev-vdW-DF2": [7.7, 8.6, 9.3], "r²SCAN+rVV10": [7.1, 8.1, 8.8], "optB88-vdW": [7.5, 8.4, 9.1], "RPBE": [8.0, 8.8, 9.4], "range": [0.9, 0.7, 0.6], "range_without_RPBE": [0.6, 0.5, 0.5]}}, "from_the_gas": {"about": "Of an ideal gas that is trapped at every collision, and then either leaves or takes this step, on 15 sites a nm².", "collisions_per_site_and_s_at_10_Pa": [15000.0, 14000.0, 13000.0], "log10_chance_per_collision": {"rev-vdW-DF2": [-1.9, -2.3, -2.5], "r²SCAN+rVV10": [-1.8, -2.1, -2.4], "optB88-vdW": [-3.2, -3.3, -3.4], "RPBE": [-10.2, -9.1, -8.3], "range": [8.4, 7.0, 5.9], "range_without_RPBE": [1.4, 1.2, 1.0]}}}, "in_rev-vdW-DF2": {"apart": {"C2H4*": "C to 1 Mo; C to 1 Mo and 1 Si", "CH2CH*": "C to 1 Mo and 1 Si; C to 1 Mo", "H*": "H to 3 Mo"}, "along_the_path": {"before": {"eV_against_the_top_on_the_structures_mesh": -0.68, "parting_C1–H2_Å": 1.1, "bonded": "C to 1 Mo and 1 Si; C to 1 Mo"}, "top": {"eV_against_the_top_on_the_structures_mesh": 0.0, "parting_C1–H2_Å": 1.43, "bonded": "C to 1 Mo and 1 Si; H to 1 Mo; C to 1 Mo"}, "after": {"eV_against_the_top_on_the_structures_mesh": -0.47, "parting_C1–H2_Å": 2.28, "bonded": "C to 1 Mo and 1 Si; H to 3 Mo; C to 1 Mo"}}, "at_the_top": {"bonds_to_the_slab_Å": {"C1–Si(s)": [1.91], "C1–Mo(s)": [2.31], "H2–Mo(s)": [1.83], "C4–Mo(s)": [2.29]}, "own_bonds_Å": {"C1–H3": 1.1, "C1–C4": 1.44, "C4–H5": 1.09, "C4–H6": 1.09}, "bader_charge_e": -1.0, "bader_charges_e": {"C1": -0.8, "H2": -0.12, "H3": 0.07, "C4": -0.19, "H5": 0.02, "H6": 0.02}, "work_function_eV": {"clean": 4.7, "with_it": 4.59}, "d_band_centre_of_the_bonded_atoms_when_clean_eV": -0.28, "largest_move_of_a_slab_atom_Å": 0.22, "wavenumbers_cm-1": "752i 163 246 331 433 549 700 793 878 926 1019 1118 1176 1414 1548 2951 3008 3087", "structure_Å": "C1 0.00 0.00 1.32; H2 -1.02 -0.04 0.33; H3 -0.58 -0.82 1.77; C4 -0.02 1.33 1.88; H5 -0.86 1.58 2.54; H6 0.92 1.79 2.15; Mo(s) -0.38 1.53 -0.38; Si(s) 1.40 -0.50 0.11"}}, "notes": ["No barrier was sought between the gas and its adsorbed state."], "run_times": ["a search for a fragment's poses with the learned potential PET-MAD (78 atoms): 114 s on 16 vCPUs (AMD EPYC).", "a search for a step's saddles with the learned potential PET-MAD (78 atoms): 900 s on 16 vCPUs (Intel Xeon).", "rev-vdW-DF2 search for a saddle and its ends in our DFT code, with the learned potential PET-MAD choosing the steps (78 atoms): 768 s on 16 vCPUs (AMD EPYC).", "rev-vdW-DF2 relaxation of a slab in our DFT code (72 atoms): 31 s on 16 vCPUs (AMD EPYC).", "rev-vdW-DF2 single point on a slab in our DFT code, with a search for lower electronic states, 3 runs (72 to 78 atoms): 19 to 340 s each on 16 vCPUs (AMD EPYC).", "r²SCAN+rVV10 single point on a slab in our DFT code, with a search for lower electronic states, 2 runs (72 to 78 atoms): 95 to 123 s each on 16 vCPUs (AMD EPYC).", "optB88-vdW single point on a slab in our DFT code, with a search for lower electronic states, 2 runs (72 to 78 atoms): 30 to 107 s each on 16 vCPUs (AMD EPYC, Intel Xeon).", "RPBE single point on a slab in our DFT code, with a search for lower electronic states, 2 runs (72 to 78 atoms): 39 to 40 s each on 16 vCPUs (AMD EPYC).", "searches for saddles and their ends with a learned potential, and not DFT (78 atoms): 6 s on one shared H100.", "rev-vdW-DF2 force constants of an adsorbate by finite differences in our DFT code (78 atoms): 568 s on 16 vCPUs (AMD EPYC)."]}